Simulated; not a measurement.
{"material": "amorphous SiO₂/largely crystalline HfO₂ with an oxide layer of 75% Ho and 25% Ba", "family": "dipole layers between amorphous silica and largely crystalline hafnia", "design": {"dopant": "Ba", "codopant": "Ho", "share": 75}, "added_cations_1e14_per_cm2": {"Ba": 1.81, "Ho": 5.44}, "method": "Learned potentials made this structure. NEP89 quenched the two films, and PET-MAD relaxed them, and then, with every mass set to 25 u, melted the middle of the stack at 5000 K, held it at 3200 K for 4.5 ps, cooled it to 1400 K in 9 ps and then to 100 K, and relaxed it. r²SCAN in our DFT code at 500 eV (PAW, Γ point, dipole correction) then relaxed it for up to 12 steps, towards 0.12 eV/Å. Atoms tagged 0 stayed where the potentials put them, and those tagged 2 moved as one body. The undoped stacks' and crystalline oxides' values were calculated beforehand in our DFT code, with the same PAW files. A threshold shift is the vacuum step of a blank, which is the same stack with a layer of HfO₂, less this stack's. The learned potential is poor for open 4f shells, so it melted Y in place of Ho, and only the DFT relaxation tells the two apart. There Ho is trivalent, with its 4f electrons held in the core, so their levels are left out of the gap.", "check_against_measurements": "This method missed its check: for six elements, differences between mean shifts were 0.32 V off, where 0.25 was allowed and predicting no change gives 0.44. That supports a large change's direction, and not its size. The other quantities are unchecked. No measured shift was compared for Ba. No measured shift was compared for Ho.", "limits": "There is no silicon channel, gate metal or fixed charge, and the layer was put at the interface by hand. The potentials have no explicit long-range electrostatics. PET-MAD's energies favour large dipoles more than r²SCAN's do, so it probably exaggerates differences between layers. The slab's free faces can set its gap. The melt's height is fixed by an assumed volume for each oxide, which the added thickness mostly repeats.", "note": "This is one small glass. Its step scatters from glass to glass by 0.6 to 1.2 V, depending on the layer, so only the mean of many is a prediction. A state's shares are as our DFT code divides it among the atoms, and another division would give other shares.", "caution": "Some of these results are doubtful; see the notes after them.", "zero_of_the_shifts": "The blank only adds HfO₂ to HfO₂, which should shift nothing, yet its vacuum step lies 0.26 ± 0.05 V from that of the stack with no layer, for an unknown cause. So the zero of these shifts is unsure by about that much, and those from the blank were mostly more negative than the measured ones.", "threshold_shift_of_all_cells_V": {"mean": -0.553, "standard_error": 0.078, "cells": 128, "mean_from_the_stack_with_no_layer": -0.289}, "r2SCAN": {"vacuum_step_hafnia_less_silica_eV": -0.438, "slab_gap_eV": 4.174, "highest_filled_state_shares": {"Si": 0.0, "O": 0.95, "Hf": 0.04, "Ho": 0.0, "Ba": 0.0}, "lowest_empty_state_shares": {"Si": 0.18, "O": 0.63, "Hf": 0.08, "Ho": 0.07, "Ba": 0.04}, "threshold_shift_V": -0.966, "largest_force_left_eV_per_angstrom": 0.106, "dopants": {"Ba": {"effective_coordination_number": 4.59, "oxygen_bond_angstrom": 2.642, "share_of_its_oxygens_on_Si": 0.67, "share_of_its_oxygens_on_Hf": 0.33}, "Ho": {"effective_coordination_number": 5.49, "oxygen_bond_angstrom": 2.227, "share_of_its_oxygens_on_Si": 0.58, "share_of_its_oxygens_on_Hf": 0.5}}, "Si_O_Si_bridges": 38, "oxygens_on_one_Si": 18, "O_O_bonds": 0}, "structure_from_the_learned_potentials": {"cell_angstrom": [10.5, 10.5, 29.0], "elements": "Si O Si O O Si Si O Si O O O O Si O Si O O O O Si O Si O O Si Si Si O O O O Si O O Si O O O Si O O O Si O Si O O O O O O O Si Si O O O O O O O Si Si Si O Si O O Si O O O Hf O O O Hf Hf O Hf O O O O O O O O O O Hf O O O Hf O O O Hf O O O O O Hf O O O Hf O Hf O Hf Hf O Hf O O O O O Hf Hf O Hf Hf O O O Hf O Hf Hf O O Hf O O O Hf O Hf Hf Ho O Ho O O O Ba Ho O O Ba Ho O O O Ho O O Ho", "tags": "0000110001101111111110100001111010101101010011010100110011100000000011001221112122121221222111111121221122212212212212111222111122122112212221111111111111111111111", "positions_angstrom": [[4.75, 7.036, 8.549], [2.42, 5.132, 5.803], [0.911, 1.338, 6.068], [9.968, 1.146, 5.299], [8.609, 3.124, 10.843], [7.238, 5.553, 9.164], [4.015, 5.354, 6.18], [6.361, 6.863, 8.759], [9.177, 10.267, 5.732], [10.064, 7.823, 9.732], [6.025, 5.962, 15.049], [8.077, 5.046, 7.901], [4.372, 4.719, 12.325], [4.521, 9.858, 13.592], [6.384, 4.269, 9.743], [9.851, 8.14, 11.296], [1.934, 8.862, 9.358], [8.509, 8.082, 12.073], [4.583, 0.76, 9.448], [2.584, 0.236, 11.21], [1.524, 4.727, 9.286], [4.184, 5.686, 7.789], [4.104, 0.719, 11.004], [8.884, 2.545, 8.014], [4.571, 6.675, 5.392], [6.017, 2.934, 6.156], [1.333, 4.062, 6.396], [4.956, 3.248, 12.741], [2.3, 6.378, 12.384], [9.757, 4.934, 12.502], [4.934, 10.163, 11.938], [9.097, 10.41, 7.372], [2.728, 4.863, 12.088], [2.568, 8.235, 5.412], [4.063, 2.16, 11.835], [8.727, 3.839, 7.04], [0.66, 8.49, 12.115], [6.888, 1.598, 9.74], [7.56, 3.459, 5.951], [9.4, 4.658, 10.995], [10.188, 4.301, 6.403], [4.947, 3.062, 14.312], [1.618, 2.688, 5.562], [0.97, 7.788, 8.764], [1.517, 6.279, 8.876], [9.314, 1.519, 11.305], [4.386, 8.223, 7.488], [10.464, 1.996, 12.31], [6.209, 0.022, 7.407], [9.781, 0.915, 9.854], [0.701, 8.116, 7.23], [10.209, 9.089, 5.211], [6.418, 3.075, 12.066], [2.156, 5.835, 16.421], [6.171, 10.5, 5.777], [0.667, 1.459, 7.667], [8.278, 5.726, 10.436], [4.335, 7.772, 19.919], [4.262, 7.257, 10.051], [5.818, 1.536, 5.316], [7.659, 10.104, 5.202], [1.819, 3.884, 7.918], [4.148, 8.184, 5.866], [5.887, 1.155, 8.517], [1.2, 8.951, 5.926], [4.926, 4.071, 5.763], [9.696, 1.158, 8.258], [5.078, 9.391, 5.276], [2.529, 4.429, 10.508], [6.956, 2.991, 10.556], [1.77, 10.483, 5.937], [5.759, 2.565, 7.726], [1.655, 7.758, 19.974], [4.373, 2.488, 23.374], [0.373, 9.491, 21.786], [9.603, 7.721, 20.05], [4.309, 0.843, 20.043], [0.2, 9.422, 19.614], [7.039, 7.738, 22.271], [4.085, 9.572, 18.121], [4.376, 5.986, 23.373], [3.23, 0.738, 23.796], [1.543, 9.637, 17.954], [5.672, 7.736, 23.744], [8.992, 4.138, 15.882], [0.375, 5.99, 21.785], [5.623, 9.49, 21.787], [9.161, 0.863, 16.256], [0.42, 4.238, 23.74], [8.149, 2.488, 21.982], [8.151, 5.988, 21.98], [5.337, 5.192, 16.585], [4.391, 6.383, 17.903], [9.422, 9.182, 17.996], [1.28, 1.802, 17.881], [3.031, 7.846, 18.329], [9.081, 2.827, 18.633], [5.88, 9.334, 14.206], [8.479, 4.238, 23.793], [8.14, 7.667, 18.621], [5.62, 2.489, 21.787], [3.231, 7.739, 23.795], [1.032, 4.191, 20.065], [6.857, 7.659, 20.172], [0.37, 2.487, 21.783], [9.625, 2.487, 23.37], [3.229, 4.238, 23.798], [3.457, 8.624, 13.379], [5.671, 4.237, 23.743], [9.627, 9.487, 23.374], [1.592, 0.698, 20.185], [9.624, 5.987, 23.371], [0.423, 0.739, 23.743], [5.45, 5.939, 19.682], [1.788, 4.238, 22.27], [2.901, 9.489, 21.983], [0.409, 6.066, 19.632], [5.623, 5.987, 21.786], [0.034, 4.422, 9.879], [6.85, 9.271, 18.197], [9.619, 0.598, 19.81], [8.481, 0.74, 23.798], [4.375, 9.488, 23.372], [7.038, 0.738, 22.272], [6.796, 4.237, 20.117], [2.936, 0.683, 18.629], [8.231, 4.311, 17.634], [1.292, 1.942, 15.108], [2.898, 2.489, 21.985], [2.902, 5.987, 21.984], [5.391, 2.704, 19.568], [5.671, 0.74, 23.745], [1.788, 0.737, 22.268], [5.491, 9.556, 19.676], [2.723, 7.362, 16.162], [8.15, 9.488, 21.99], [1.79, 7.738, 22.269], [4.271, 4.289, 19.71], [8.481, 7.735, 23.797], [0.422, 7.739, 23.742], [7.037, 4.238, 22.269], [1.646, 6.059, 17.967], [0.513, 0.424, 16.323], [0.256, 2.323, 19.614], [8.151, 0.588, 18.234], [4.143, 2.022, 17.736], [10.487, 3.939, 14.35], [0.595, 9.554, 14.926], [9.364, 5.855, 18.385], [1.034, 5.681, 15.252], [8.292, 10.002, 14.087], [2.835, 8.38, 11.178], [6.302, 3.549, 17.472], [3.276, 4.638, 16.224], [6.126, 6.928, 12.818], [1.62, 7.762, 14.218], [6.769, 0.84, 19.978], [2.052, 3.745, 13.077], [3.662, 0.589, 14.247], [3.474, 2.421, 15.723], [8.189, 0.705, 11.996], [6.869, 6.055, 17.945], [1.95, 1.493, 12.918]]}, "structure_after_r2SCAN": {"cell_angstrom": [10.5, 10.5, 29.0], "elements": "Si O Si O O Si Si O Si O O O O Si O Si O O O O Si O Si O O Si Si Si O O O O Si O O Si O O O Si O O O Si O Si O O O O O O O Si Si O O O O O O O Si Si Si O Si O O Si O O O Hf O O O Hf Hf O Hf O O O O O O O O O O Hf O O O Hf O O O Hf O O O O O Hf O O O Hf O Hf O Hf Hf O Hf O O O O O Hf Hf O Hf Hf O O O Hf O Hf Hf O O Hf O O O Hf O Hf Hf Ho O Ho O O O Ba Ho O O Ba Ho O O O Ho O O Ho", "tags": "0000110001101111111110100001111010101101010011010100110011100000000011001221112122121221222111111121221122212212212212111222111122122112212221111111111111111111111", "positions_angstrom": [[4.75, 7.036, 8.549], [2.42, 5.132, 5.803], [0.911, 1.338, 6.068], [9.968, 1.146, 5.299], [8.656, 3.15, 10.761], [7.238, 5.555, 9.157], [4.015, 5.354, 6.18], [6.361, 6.863, 8.759], [9.177, 10.267, 5.732], [10.009, 7.757, 9.603], [6.297, 5.752, 14.584], [8.077, 5.046, 7.901], [4.484, 4.664, 12.249], [4.535, 9.803, 13.534], [6.391, 4.271, 9.735], [9.799, 8.061, 11.164], [1.854, 8.94, 9.335], [8.44, 8.162, 11.893], [4.609, 0.734, 9.432], [2.702, 0.171, 11.172], [1.568, 4.747, 9.268], [4.184, 5.686, 7.789], [4.216, 0.674, 11.006], [8.884, 2.545, 8.014], [4.571, 6.675, 5.392], [6.017, 2.934, 6.156], [1.333, 4.062, 6.396], [5.086, 3.225, 12.744], [2.438, 6.32, 12.249], [9.879, 4.991, 12.39], [5.071, 10.138, 11.92], [9.097, 10.41, 7.372], [2.851, 4.798, 12.002], [2.568, 8.235, 5.412], [4.195, 2.116, 11.84], [8.727, 3.839, 7.04], [0.648, 8.257, 11.95], [6.905, 1.597, 9.73], [7.56, 3.459, 5.951], [9.439, 4.679, 10.921], [10.188, 4.301, 6.403], [5.129, 3.064, 14.328], [1.618, 2.688, 5.562], [0.97, 7.788, 8.764], [1.633, 6.325, 8.937], [9.366, 1.569, 11.276], [4.386, 8.223, 7.488], [10.574, 2.132, 12.147], [6.209, 0.022, 7.407], [9.778, 0.894, 9.843], [0.701, 8.116, 7.23], [10.209, 9.089, 5.211], [6.539, 3.074, 12.059], [2.43, 5.69, 15.988], [6.171, 10.5, 5.777], [0.667, 1.459, 7.667], [8.283, 5.738, 10.416], [4.862, 7.529, 19.398], [4.277, 7.268, 10.045], [5.818, 1.536, 5.316], [7.659, 10.104, 5.202], [1.819, 3.884, 7.918], [4.148, 8.184, 5.866], [5.887, 1.155, 8.517], [1.2, 8.951, 5.926], [4.926, 4.071, 5.763], [9.696, 1.158, 8.258], [5.078, 9.391, 5.276], [2.585, 4.344, 10.441], [6.998, 2.996, 10.53], [1.77, 10.483, 5.937], [5.759, 2.565, 7.726], [2.172, 7.55, 19.501], [4.93, 2.278, 22.86], [0.93, 9.281, 21.271], [10.095, 7.57, 19.525], [4.834, 0.57, 19.535], [0.74, 9.212, 19.124], [7.596, 7.527, 21.757], [4.612, 9.307, 17.61], [4.933, 5.776, 22.858], [3.787, 0.528, 23.281], [2.045, 9.402, 17.472], [6.229, 7.526, 23.229], [9.096, 3.978, 15.585], [0.932, 5.78, 21.271], [6.181, 9.28, 21.273], [9.418, 0.759, 15.887], [0.978, 4.027, 23.226], [8.706, 2.277, 21.468], [8.709, 5.778, 21.466], [5.66, 4.788, 16.014], [4.806, 6.051, 17.382], [9.96, 9.058, 17.448], [1.832, 1.593, 17.338], [3.54, 7.592, 17.835], [9.634, 2.623, 18.218], [5.835, 9.219, 14.205], [9.037, 4.028, 23.279], [8.644, 7.479, 18.096], [6.178, 2.279, 21.272], [3.789, 7.528, 23.28], [1.574, 3.994, 19.548], [7.388, 7.464, 19.647], [0.927, 2.276, 21.268], [10.182, 2.276, 22.856], [3.786, 4.028, 23.284], [3.44, 8.63, 13.218], [6.228, 4.027, 23.229], [10.185, 9.277, 22.859], [2.14, 0.493, 19.667], [10.182, 5.776, 22.856], [0.98, 0.529, 23.228], [5.955, 5.726, 19.15], [2.345, 4.028, 21.755], [3.459, 9.279, 21.469], [0.868, 5.867, 19.179], [6.181, 5.777, 21.272], [0.049, 4.484, 9.78], [7.378, 9.099, 17.688], [10.188, 0.399, 19.327], [9.039, 0.53, 23.284], [4.932, 9.278, 22.858], [7.595, 0.528, 21.758], [7.377, 4.041, 19.564], [3.468, 0.4, 18.133], [8.555, 4.108, 17.424], [1.31, 1.849, 14.803], [3.456, 2.279, 21.47], [3.46, 5.777, 21.469], [5.844, 2.493, 19.068], [6.229, 0.529, 23.23], [2.345, 0.527, 21.754], [6.012, 9.316, 19.172], [3.035, 7.182, 15.694], [8.707, 9.278, 21.475], [2.347, 7.528, 21.755], [4.787, 4.084, 19.338], [9.038, 7.525, 23.283], [0.98, 7.529, 23.227], [7.595, 4.028, 21.755], [2.063, 5.906, 17.552], [0.734, 0.186, 15.986], [0.824, 2.141, 19.127], [8.638, 0.435, 17.888], [4.513, 1.906, 17.342], [10.567, 3.799, 14.117], [0.718, 9.452, 14.511], [9.807, 5.647, 17.97], [1.166, 5.556, 14.984], [8.257, 9.874, 14.045], [2.796, 8.358, 11.091], [6.678, 3.274, 17.158], [3.498, 4.492, 15.774], [6.059, 7.009, 12.525], [1.663, 7.601, 13.979], [7.27, 0.619, 19.539], [2.21, 3.679, 12.993], [3.702, 0.566, 14.158], [3.401, 2.332, 15.572], [8.283, 0.791, 12.057], [7.307, 5.878, 17.46], [2.014, 1.482, 12.761]]}, "notes_on_the_results": {"known_limit": "Where our DFT code holds a lanthanide's 4f shell in the core, it uses pslibrary's PAW files with an added f projector. That projector was set by agreement with VASP, so a repeat in VASP isn't wholly independent. "}, "run_times": ["melt and quench of 2 cells with the learned potential PET-MAD, 64 runs (163 atoms): 2,783 to 5,676 s each on 4 vCPUs (AMD EPYC, Intel Xeon).", "r²SCAN relaxation in our DFT code, 128 runs (163 atoms): 131 to 1,271 s each on 16 vCPUs (AMD EPYC, Intel Xeon).", "HSE06 single point in our DFT code, 4 runs (163 atoms): 660 to 1,453 s each on 16 vCPUs (Intel Xeon)."]}